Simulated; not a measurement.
{"material": "amorphous Si₀.₈Ga₀.₂O₁.₃₈N₀.₃₅ on Ga₂AsSb", "family": "amorphous insulators on silicon, germanium and other cubic channels", "design": {"channel": "Ga2AsSb", "host": "Si", "guest": "Ga", "share": 0.2, "nitrogen": 0.2}, "what": "one periodic stack of amorphous Si₀.₈Ga₀.₂O₁.₃₈N₀.₃₅ and Ga₂AsSb(001), with two interfaces", "formula": "Ga60As20N22O93Sb20Si48", "method": "A stack is periodic, with two abrupt interfaces on Ga₂AsSb(001), and has no native oxide, interlayer, hydrogen or fixed charge. Both of the channel's faces end in Ga. The insulator has just enough extra anions to take the electrons of the faces' cut bonds. The channel is an unstrained, ordered cell of eight atoms, and not a random alloy. The insulator was melted and quenched between the faces by the learned potential PET-MAD, with every mass set to 25 u, under restraints that keep the channel whole, its back bonds free of anions, the anions apart and the film unpolarised. Then r²SCAN relaxed it for up to about eight steps at one k-point, with the channel's inner planes held, and lined up the two sides by the potentials at their atoms. The insulator's edges are medians over 6 cells of the glass alone, which PET-MAD quenched and r²SCAN relaxed. They are from PBE0 with 1/ε∞ of exact exchange, in one snapshot of PET-MAD's zero-point and 300 K vibrations. The channel's edges are HSE06's at r²SCAN's lattice, with the valence edge raised as spin–orbit coupling raises r²SCAN's. The code is our DFT code, but for the channel's lattice and spin–orbit shift and the glass's ε∞, which are VASP's.", "check_against_measurements": {"summary": "This method failed its check, against internal photoemission from one group on 12 channels and photoemission from seven groups on silicon. Between channels, a change in the insulator's conduction edge over the channel's valence edge was 0.68 eV off (root mean square), where 0.5 was allowed and predicting no change gives 0.70. A change of insulator was 0.69 eV off for electrons, against 0.64, and 0.87 for holes, against 0.92. Without silica, both were about twice as far off as predicting no change. Against internal photoemission, the conduction edges of insulators other than silica lay 0.5 eV too low on silicon, on average, and 0.5 eV too high on germanium. Barriers for holes were 0.7 eV too high on average, and Al₂O₃'s and HfO₂'s on silicon 0.9 to 2.3 eV too high. Nine of the alloy channels weren't compared, SiGe among them. The channel's gap, which the barrier for electrons subtracts, is unchecked, as are the density, the permittivity and the bonds.", "properties": {}}, "caveats": ["The potential feels no long-range field, and it sets where the ions near the interface end up, and so the interface's dipole. Melting eight pairs again in r²SCAN moved their mean barriers by up to 0.7 eV, and the standard errors leave that out.", "A stack has a gap if r²SCAN gives it over 0.3 eV at its one k-point. The others are averaged in, and the mean is unsound if they are the majority.", "By our own rule, a cell is partly crystallised if its cations' strongest Bragg peak is over half a perfect crystal's. Glassy ones have 0.15 to 0.4 of it, and some lie between.", "The hybrid's gaps of these glasses can miss those of real films by about 2 eV either way. Silica's is 9.9 eV against a measured 8.9 (Afanas'ev and Stesmans, 2000)."], "this_stack": {"electron_barrier_ev": 3.671, "hole_barrier_ev": 2.711, "r2scan_gap_at_one_k_point_ev": 1.11}, "mean_of_all_stacks": {"electron_barrier_ev": 2.849, "hole_barrier_ev": 3.535, "percent_with_a_gap": 90.0}, "partly_crystallised": false, "strongest_bragg_peak_of_the_cations": 0.153, "mean_atom_of_the_channel_faces": {"bonds_to_insulator_anions": 1.75, "bonds_to_insulator_cations": 0.125, "bonds_along_the_face": 0.0, "share_with_under_four_bonds": 0.312}, "largest_force_left_ev_angstrom": 0.117, "quench_ps": 14.1, "structure_from_learned_potential": {"lattice_angstrom": [[11.814, 0.0, 0.0], [0.0, 11.814, 0.0], [0.0, 0.0, 32.872]], "sites_fractional": [["Ga", 0.9933, 0.9197, 0.4542], ["Ga", 0.2505, 0.2755, 0.4448], ["Ga", 0.9739, 0.4727, 0.4446], ["Ga", 0.2779, 0.7787, 0.4424], ["Ga", 0.4937, 0.9847, 0.4454], ["Ga", 0.7843, 0.2876, 0.4545], ["Ga", 0.5388, 0.5313, 0.4506], ["Ga", 0.711, 0.7598, 0.4475], ["As", 0.1174, 0.3789, 0.4024], ["Sb", 0.3722, 0.13, 0.4042], ["As", 0.1341, 0.8756, 0.4011], ["Sb", 0.3785, 0.6167, 0.4042], ["As", 0.6448, 0.3874, 0.4063], ["Sb", 0.8781, 0.1063, 0.416], ["As", 0.6203, 0.8817, 0.3983], ["Sb", 0.8733, 0.6409, 0.4085], ["Ga", 0.0007, 0.235, 0.3622], ["Ga", 0.2424, 0.0073, 0.3578], ["Ga", 0.0126, 0.7513, 0.3591], ["Ga", 0.2413, 0.5015, 0.3583], ["Ga", 0.5171, 0.2582, 0.3616], ["Ga", 0.7471, 0.0059, 0.36], ["Ga", 0.506, 0.7456, 0.3583], ["Ga", 0.7486, 0.5093, 0.3594], ["As", 0.125, 0.125, 0.3145], ["Sb", 0.375, 0.375, 0.3145], ["As", 0.125, 0.625, 0.3145], ["Sb", 0.375, 0.875, 0.3145], ["As", 0.625, 0.125, 0.3145], ["Sb", 0.875, 0.375, 0.3145], ["As", 0.625, 0.625, 0.3145], ["Sb", 0.875, 0.875, 0.3145], ["Ga", 0.0087, 0.0, 0.2695], ["Ga", 0.2413, 0.25, 0.2695], ["Ga", 0.0087, 0.5, 0.2695], ["Ga", 0.2413, 0.75, 0.2695], ["Ga", 0.5087, 0.0, 0.2695], ["Ga", 0.7413, 0.25, 0.2695], ["Ga", 0.5087, 0.5, 0.2695], ["Ga", 0.7413, 0.75, 0.2695], ["As", 0.125, 0.375, 0.2246], ["Sb", 0.375, 0.125, 0.2246], ["As", 0.125, 0.875, 0.2246], ["Sb", 0.375, 0.625, 0.2246], ["As", 0.625, 0.375, 0.2246], ["Sb", 0.875, 0.125, 0.2246], ["As", 0.625, 0.875, 0.2246], ["Sb", 0.875, 0.625, 0.2246], ["Ga", 0.0087, 0.25, 0.1797], ["Ga", 0.2413, 0.0, 0.1797], ["Ga", 0.0087, 0.75, 0.1797], ["Ga", 0.2413, 0.5, 0.1797], ["Ga", 0.5087, 0.25, 0.1797], ["Ga", 0.7413, 0.0, 0.1797], ["Ga", 0.5087, 0.75, 0.1797], ["Ga", 0.7413, 0.5, 0.1797], ["As", 0.125, 0.125, 0.1348], ["Sb", 0.375, 0.375, 0.1348], ["As", 0.125, 0.625, 0.1348], ["Sb", 0.375, 0.875, 0.1348], ["As", 0.625, 0.125, 0.1348], ["Sb", 0.875, 0.375, 0.1348], ["As", 0.625, 0.625, 0.1348], ["Sb", 0.875, 0.875, 0.1348], ["Ga", 0.0063, 0.0017, 0.0912], ["Ga", 0.2541, 0.2361, 0.0923], ["Ga", 0.0127, 0.5, 0.0879], ["Ga", 0.2422, 0.7475, 0.0915], ["Ga", 0.5054, 0.004, 0.0882], ["Ga", 0.7394, 0.2515, 0.0909], ["Ga", 0.5038, 0.5115, 0.0886], ["Ga", 0.7398, 0.7493, 0.0888], ["As", 0.1487, 0.3683, 0.0507], ["Sb", 0.3672, 0.1171, 0.0399], ["As", 0.1163, 0.8631, 0.051], ["Sb", 0.3647, 0.6358, 0.0376], ["As", 0.6321, 0.3888, 0.0498], ["Sb", 0.8773, 0.1303, 0.0452], ["As", 0.6166, 0.8728, 0.0423], ["Sb", 0.883, 0.6369, 0.0421], ["Ga", 0.0232, 0.261, 0.007], ["Ga", 0.188, 0.9964, 0.0009], ["Ga", 0.0217, 0.7504, 0.9898], ["Ga", 0.27, 0.4582, 0.9977], ["Ga", 0.5, 0.2772, 0.0098], ["Ga", 0.7407, 0.0006, 0.0057], ["Ga", 0.4728, 0.79, 0.9883], ["Ga", 0.7294, 0.5269, 0.0022], ["O", 0.636, 0.0583, 0.6581], ["Si", 0.8894, 0.5666, 0.8368], ["Si", 0.6388, 0.7906, 0.8642], ["Ga", 0.5027, 0.5155, 0.9621], ["O", 0.2391, 0.169, 0.6444], ["O", 0.7931, 0.5033, 0.9483], ["O", 0.4635, 0.845, 0.6341], ["Si", 0.8046, 0.5322, 0.6621], ["O", 0.8127, 0.0051, 0.8771], ["N", 0.8211, 0.4698, 0.8644], ["Si", 0.5762, 0.1148, 0.618], ["Si", 0.3404, 0.2189, 0.6167], ["N", 0.1575, 0.7582, 0.7634], ["Si", 0.9255, 0.3526, 0.5293], ["N", 0.666, 0.2172, 0.6005], ["O", 0.1891, 0.5342, 0.6078], ["O", 0.8343, 0.0164, 0.6301], ["O", 0.5775, 0.6688, 0.868], ["O", 0.5686, 0.0585, 0.4868], ["N", 0.4794, 0.8078, 0.547], ["Ga", 0.8502, 0.1, 0.8352], ["Ga", 0.0717, 0.8751, 0.7862], ["O", 0.4421, 0.9578, 0.7874], ["O", 0.0086, 0.3179, 0.7293], ["O", 0.7409, 0.8035, 0.6611], ["N", 0.8182, 0.4107, 0.5564], ["O", 0.0108, 0.4021, 0.911], ["O", 0.6128, 0.0433, 0.7479], ["Si", 0.3888, 0.9897, 0.9247], ["O", 0.4599, 0.1763, 0.6337], ["Si", 0.7696, 0.0617, 0.6707], ["N", 0.9733, 0.1975, 0.8479], ["Si", 0.4368, 0.3422, 0.4983], ["Si", 0.2815, 0.8149, 0.7464], ["O", 0.3874, 0.7458, 0.7684], ["Si", 0.5067, 0.5647, 0.8852], ["O", 0.4071, 0.8622, 0.9434], ["Si", 0.7242, 0.7043, 0.7868], ["Si", 0.1503, 0.3894, 0.9153], ["Ga", 0.6111, 0.7373, 0.5254], ["O", 0.427, 0.5951, 0.9235], ["Si", 0.4491, 0.8386, 0.6832], ["O", 0.7471, 0.7783, 0.7463], ["O", 0.5637, 0.0969, 0.8226], ["Si", 0.0724, 0.0973, 0.8567], ["O", 0.5982, 0.1519, 0.8964], ["Si", 0.4235, 0.4688, 0.694], ["N", 0.6218, 0.4857, 0.5772], ["O", 0.2912, 0.4837, 0.6812], ["O", 0.7359, 0.2095, 0.831], ["O", 0.0341, 0.8949, 0.6297], ["Si", 0.721, 0.7256, 0.6204], ["N", 0.1097, 0.0107, 0.816], ["O", 0.4755, 0.0657, 0.951], ["O", 0.7271, 0.8309, 0.4986], ["O", 0.4981, 0.2628, 0.4621], ["O", 0.8214, 0.61, 0.7965], ["N", 0.0115, 0.6502, 0.9453], ["Si", 0.4876, 0.2731, 0.7527], ["O", 0.1378, 0.6257, 0.8729], ["Si", 0.6613, 0.1247, 0.7863], ["O", 0.807, 0.9825, 0.708], ["Si", 0.0407, 0.1843, 0.7271], ["O", 0.2171, 0.5321, 0.8012], ["O", 0.196, 0.1528, 0.8745], ["O", 0.0709, 0.6211, 0.5242], ["O", 0.3803, 0.2688, 0.8641], ["O", 0.7236, 0.7852, 0.8263], ["O", 0.3023, 0.1308, 0.8075], ["O", 0.1043, 0.1249, 0.9812], ["O", 0.1217, 0.7995, 0.5652], ["Si", 0.494, 0.6783, 0.7476], ["Ga", 0.1081, 0.5222, 0.5629], ["O", 0.0464, 0.1498, 0.6794], ["Si", 0.1418, 0.519, 0.8413], ["N", 0.0521, 0.0494, 0.9067], ["O", 0.224, 0.9873, 0.5857], ["O", 0.1413, 0.1321, 0.5309], ["O", 0.4309, 0.343, 0.7906], ["Si", 0.6014, 0.119, 0.9438], ["Si", 0.4799, 0.0277, 0.7451], ["Si", 0.0324, 0.4201, 0.697], ["O", 0.1613, 0.1597, 0.7497], ["O", 0.0528, 0.2051, 0.6015], ["Ga", 0.669, 0.3333, 0.5621], ["O", 0.1964, 0.4751, 0.9494], ["O", 0.6043, 0.4844, 0.9109], ["N", 0.7616, 0.3004, 0.906], ["O", 0.4794, 0.4815, 0.6495], ["Si", 0.1062, 0.9191, 0.5879], ["Si", 0.2291, 0.4373, 0.6402], ["O", 0.8022, 0.1932, 0.6793], ["N", 0.9031, 0.3725, 0.4775], ["O", 0.7573, 0.6158, 0.6979], ["N", 0.3897, 0.0272, 0.8728], ["Si", 0.5272, 0.871, 0.5906], ["O", 0.4648, 0.3488, 0.7124], ["O", 0.5431, 0.8826, 0.8551], ["Si", 0.1064, 0.7544, 0.5185], ["Si", 0.7414, 0.4434, 0.9062], ["Si", 0.2588, 0.0771, 0.549], ["Si", 0.1119, 0.2212, 0.6453], ["O", 0.701, 0.2423, 0.5005], ["O", 0.3018, 0.3275, 0.4931], ["O", 0.5104, 0.2663, 0.5333], ["O", 0.2628, 0.0389, 0.942], ["N", 0.7816, 0.0447, 0.7895], ["O", 0.4475, 0.5603, 0.7293], ["O", 0.3165, 0.3542, 0.6158], ["Ga", 0.7285, 0.2876, 0.6464], ["O", 0.935, 0.8856, 0.7652], ["O", 0.8577, 0.8259, 0.5845], ["N", 0.9946, 0.0017, 0.5678], ["Si", 0.6678, 0.2471, 0.8716], ["O", 0.1886, 0.4125, 0.8685], ["Ga", 0.1451, 0.6032, 0.7602], ["Si", 0.5968, 0.5096, 0.6275], ["O", 0.1762, 0.2652, 0.9342], ["O", 0.954, 0.3913, 0.9919], ["O", 0.4239, 0.1535, 0.7434], ["Si", 0.3238, 0.1479, 0.8552], ["Si", 0.9162, 0.9366, 0.6056], ["O", 0.4377, 0.492, 0.852], ["O", 0.5986, 0.6073, 0.9889], ["O", 0.0565, 0.8262, 0.8916], ["O", 0.3292, 0.0117, 0.5154], ["O", 0.2464, 0.9514, 0.7554], ["Si", 0.7748, 0.9405, 0.9168], ["N", 0.7034, 0.0195, 0.9519], ["O", 0.0846, 0.5279, 0.7198], ["Si", 0.0331, 0.6907, 0.8954], ["Si", 0.0202, 0.9206, 0.9248], ["O", 0.4773, 0.4701, 0.4965], ["O", 0.6536, 0.8092, 0.5881], ["O", 0.4107, 0.8604, 0.4595], ["O", 0.7031, 0.8251, 0.9059], ["O", 0.6186, 0.2478, 0.7653], ["O", 0.0109, 0.5081, 0.8231], ["Ga", 0.9019, 0.3231, 0.8738], ["O", 0.5433, 0.0087, 0.5877], ["O", 0.6096, 0.2203, 0.9762], ["O", 0.6085, 0.6468, 0.6336], ["Ga", 0.853, 0.7888, 0.5298], ["N", 0.9839, 0.8157, 0.4966], ["O", 0.9302, 0.2134, 0.5356], ["O", 0.583, 0.3386, 0.8519], ["Si", 0.7609, 0.537, 0.5707], ["O", 0.918, 0.4664, 0.675], ["O", 0.4492, 0.9634, 0.7036], ["N", 0.7002, 0.4362, 0.6549], ["O", 0.0915, 0.8878, 0.9661], ["N", 0.5502, 0.755, 0.7075], ["Ga", 0.3592, 0.8575, 0.5151], ["O", 0.8904, 0.8986, 0.941], ["O", 0.3285, 0.1772, 0.5702], ["O", 0.7568, 0.6492, 0.5389], ["Si", 0.5749, 0.1902, 0.4954], ["Si", 0.154, 0.1287, 0.9319], ["O", 0.6053, 0.6613, 0.4724], ["O", 0.3206, 0.798, 0.6983], ["Si", 0.4857, 0.9889, 0.8334], ["Si", 0.207, 0.0653, 0.781], ["N", 0.231, 0.7761, 0.4958], ["O", 0.9552, 0.1016, 0.7485], ["N", 0.1158, 0.3622, 0.6587], ["Si", 0.4552, 0.3604, 0.8381], ["N", 0.8133, 0.608, 0.6149], ["Si", 0.0256, 0.1398, 0.559], ["O", 0.5969, 0.6508, 0.7794], ["O", 0.4178, 0.3968, 0.9822], ["Si", 0.6967, 0.7408, 0.7024], ["Ga", 0.9571, 0.5, 0.9534], ["O", 0.923, 0.6732, 0.8661], ["Si", 0.865, 0.9979, 0.7523], ["O", 0.0498, 0.396, 0.5431]]}, "structure_after_r2scan": {"lattice_angstrom": [[11.814, 0.0, 0.0], [0.0, 11.814, 0.0], [0.0, 0.0, 32.872]], "sites_fractional": [["Ga", 0.9896, 0.9114, 0.456], ["Ga", 0.2423, 0.2706, 0.4428], ["Ga", 0.9706, 0.4683, 0.4477], ["Ga", 0.271, 0.7723, 0.4409], ["Ga", 0.4853, 0.9782, 0.4454], ["Ga", 0.7775, 0.2813, 0.4562], ["Ga", 0.5316, 0.5239, 0.4518], ["Ga", 0.7048, 0.7537, 0.4483], ["As", 0.1116, 0.3787, 0.402], ["Sb", 0.3691, 0.1269, 0.4039], ["As", 0.1288, 0.8733, 0.4007], ["Sb", 0.3766, 0.6128, 0.4038], ["As", 0.6423, 0.3848, 0.4072], ["Sb", 0.8732, 0.1012, 0.4175], ["As", 0.6166, 0.8778, 0.3987], ["Sb", 0.8703, 0.6369, 0.4105], ["Ga", 0.9968, 0.2316, 0.3627], ["Ga", 0.2397, 0.0051, 0.3578], ["Ga", 0.0079, 0.7471, 0.3595], ["Ga", 0.239, 0.4987, 0.3582], ["Ga", 0.5152, 0.2564, 0.3621], ["Ga", 0.7445, 0.0028, 0.3605], ["Ga", 0.5038, 0.7429, 0.3583], ["Ga", 0.7474, 0.5073, 0.3601], ["As", 0.125, 0.125, 0.3145], ["Sb", 0.375, 0.375, 0.3145], ["As", 0.125, 0.625, 0.3145], ["Sb", 0.375, 0.875, 0.3145], ["As", 0.625, 0.125, 0.3145], ["Sb", 0.875, 0.375, 0.3145], ["As", 0.625, 0.625, 0.3145], ["Sb", 0.875, 0.875, 0.3145], ["Ga", 0.0087, 0.0, 0.2695], ["Ga", 0.2413, 0.25, 0.2695], ["Ga", 0.0087, 0.5, 0.2695], ["Ga", 0.2413, 0.75, 0.2695], ["Ga", 0.5087, 0.0, 0.2695], ["Ga", 0.7413, 0.25, 0.2695], ["Ga", 0.5087, 0.5, 0.2695], ["Ga", 0.7413, 0.75, 0.2695], ["As", 0.125, 0.375, 0.2246], ["Sb", 0.375, 0.125, 0.2246], ["As", 0.125, 0.875, 0.2246], ["Sb", 0.375, 0.625, 0.2246], ["As", 0.625, 0.375, 0.2246], ["Sb", 0.875, 0.125, 0.2246], ["As", 0.625, 0.875, 0.2246], ["Sb", 0.875, 0.625, 0.2246], ["Ga", 0.0087, 0.25, 0.1797], ["Ga", 0.2413, 0.0, 0.1797], ["Ga", 0.0087, 0.75, 0.1797], ["Ga", 0.2413, 0.5, 0.1797], ["Ga", 0.5087, 0.25, 0.1797], ["Ga", 0.7413, 0.0, 0.1797], ["Ga", 0.5087, 0.75, 0.1797], ["Ga", 0.7413, 0.5, 0.1797], ["As", 0.125, 0.125, 0.1348], ["Sb", 0.375, 0.375, 0.1348], ["As", 0.125, 0.625, 0.1348], ["Sb", 0.375, 0.875, 0.1348], ["As", 0.625, 0.125, 0.1348], ["Sb", 0.875, 0.375, 0.1348], ["As", 0.625, 0.625, 0.1348], ["Sb", 0.875, 0.875, 0.1348], ["Ga", 0.0051, 0.002, 0.0908], ["Ga", 0.253, 0.2365, 0.0918], ["Ga", 0.0124, 0.4998, 0.0874], ["Ga", 0.2414, 0.7478, 0.0907], ["Ga", 0.5031, 0.0041, 0.0876], ["Ga", 0.7404, 0.2493, 0.0905], ["Ga", 0.5034, 0.5114, 0.0881], ["Ga", 0.7393, 0.7492, 0.0883], ["As", 0.1455, 0.3664, 0.0497], ["Sb", 0.3617, 0.1134, 0.039], ["As", 0.1109, 0.8601, 0.0505], ["Sb", 0.3608, 0.6305, 0.0369], ["As", 0.6285, 0.384, 0.0496], ["Sb", 0.8745, 0.1269, 0.0436], ["As", 0.6117, 0.869, 0.0418], ["Sb", 0.8792, 0.6327, 0.0411], ["Ga", 0.0212, 0.2563, 0.0056], ["Ga", 0.1815, 0.9891, 0.999], ["Ga", 0.016, 0.7433, 0.9878], ["Ga", 0.2665, 0.4522, 0.9956], ["Ga", 0.4963, 0.2706, 0.0096], ["Ga", 0.7352, 0.9965, 0.0048], ["Ga", 0.4653, 0.7852, 0.988], ["Ga", 0.7248, 0.5203, 0.0014], ["O", 0.6294, 0.0444, 0.6556], ["Si", 0.8792, 0.5571, 0.8355], ["Si", 0.6312, 0.7814, 0.8622], ["Ga", 0.4986, 0.5079, 0.9609], ["O", 0.2309, 0.1536, 0.6439], ["O", 0.7865, 0.4952, 0.9476], ["O", 0.4581, 0.8398, 0.6325], ["Si", 0.7995, 0.5221, 0.6605], ["O", 0.8082, 0.9957, 0.8768], ["N", 0.8122, 0.4599, 0.8633], ["Si", 0.5702, 0.1037, 0.6157], ["Si", 0.331, 0.2017, 0.6152], ["N", 0.151, 0.7483, 0.7604], ["Si", 0.925, 0.3374, 0.5294], ["N", 0.6584, 0.2084, 0.5995], ["O", 0.1856, 0.5198, 0.6056], ["O", 0.8323, 0.0095, 0.63], ["O", 0.5733, 0.6579, 0.8662], ["O", 0.5642, 0.0543, 0.4853], ["N", 0.4699, 0.798, 0.5457], ["Ga", 0.8431, 0.0905, 0.8343], ["Ga", 0.0669, 0.8658, 0.7836], ["O", 0.4325, 0.9512, 0.7866], ["O", 0.0045, 0.3095, 0.7281], ["O", 0.7382, 0.7958, 0.6587], ["N", 0.8213, 0.3993, 0.5568], ["O", 0.0028, 0.395, 0.9098], ["O", 0.6045, 0.034, 0.7476], ["Si", 0.3814, 0.9832, 0.924], ["O", 0.4517, 0.1606, 0.6314], ["Si", 0.7614, 0.0528, 0.6699], ["N", 0.9661, 0.1882, 0.8468], ["Si", 0.4244, 0.334, 0.498], ["Si", 0.2746, 0.8063, 0.7439], ["O", 0.3822, 0.7399, 0.7659], ["Si", 0.5005, 0.5565, 0.8843], ["O", 0.3998, 0.8561, 0.9434], ["Si", 0.7158, 0.6959, 0.7843], ["Si", 0.1422, 0.3823, 0.9136], ["Ga", 0.6046, 0.7289, 0.5261], ["O", 0.423, 0.5903, 0.9229], ["Si", 0.443, 0.8314, 0.6815], ["O", 0.7406, 0.7693, 0.744], ["O", 0.557, 0.0864, 0.8226], ["Si", 0.0649, 0.0878, 0.8556], ["O", 0.5889, 0.1457, 0.8969], ["Si", 0.4199, 0.4598, 0.6914], ["N", 0.6224, 0.4762, 0.5745], ["O", 0.2867, 0.4634, 0.6793], ["O", 0.7284, 0.1988, 0.8311], ["O", 0.0272, 0.8783, 0.6285], ["Si", 0.7247, 0.7201, 0.6168], ["N", 0.1029, 0.0007, 0.8152], ["O", 0.4669, 0.0595, 0.9508], ["O", 0.7207, 0.8228, 0.4994], ["O", 0.4893, 0.2585, 0.4611], ["O", 0.8116, 0.6014, 0.7953], ["N", 0.0041, 0.6426, 0.9437], ["Si", 0.4837, 0.2663, 0.7515], ["O", 0.1278, 0.6182, 0.8705], ["Si", 0.6537, 0.1144, 0.786], ["O", 0.7987, 0.9744, 0.7072], ["Si", 0.0327, 0.1753, 0.7264], ["O", 0.2067, 0.5231, 0.799], ["O", 0.1888, 0.1429, 0.8741], ["O", 0.069, 0.5995, 0.5194], ["O", 0.3713, 0.2614, 0.8628], ["O", 0.7137, 0.7783, 0.8236], ["O", 0.2939, 0.1225, 0.8065], ["O", 0.0982, 0.118, 0.9803], ["O", 0.1047, 0.7744, 0.564], ["Si", 0.4873, 0.6705, 0.7447], ["Ga", 0.1075, 0.5051, 0.5602], ["O", 0.0365, 0.1383, 0.6789], ["Si", 0.1315, 0.5107, 0.8391], ["N", 0.0447, 0.0405, 0.9059], ["O", 0.2138, 0.9622, 0.5813], ["O", 0.128, 0.1104, 0.5285], ["O", 0.4259, 0.3358, 0.7893], ["Si", 0.5943, 0.1094, 0.9438], ["Si", 0.4716, 0.0205, 0.7442], ["Si", 0.0266, 0.4088, 0.6946], ["O", 0.1531, 0.1493, 0.7486], ["O", 0.0456, 0.1815, 0.6004], ["Ga", 0.6724, 0.3236, 0.5609], ["O", 0.1921, 0.4673, 0.9474], ["O", 0.5973, 0.4757, 0.9104], ["N", 0.7545, 0.2918, 0.9056], ["O", 0.4739, 0.4793, 0.6468], ["Si", 0.095, 0.8969, 0.5854], ["Si", 0.2234, 0.4212, 0.638], ["O", 0.7887, 0.1848, 0.679], ["N", 0.9009, 0.3606, 0.4779], ["O", 0.7537, 0.6076, 0.6959], ["N", 0.3822, 0.0194, 0.8721], ["Si", 0.5202, 0.8619, 0.5887], ["O", 0.4682, 0.343, 0.7108], ["O", 0.5323, 0.8712, 0.8542], ["Si", 0.098, 0.7359, 0.5162], ["Si", 0.7345, 0.4345, 0.9055], ["Si", 0.2468, 0.0589, 0.5466], ["Si", 0.1034, 0.2056, 0.6441], ["O", 0.6865, 0.2435, 0.5023], ["O", 0.2896, 0.3221, 0.4913], ["O", 0.4897, 0.2529, 0.5325], ["O", 0.2556, 0.0318, 0.9416], ["N", 0.7732, 0.0336, 0.7891], ["O", 0.4362, 0.5544, 0.7263], ["O", 0.3098, 0.3374, 0.6135], ["Ga", 0.7157, 0.2798, 0.6462], ["O", 0.9296, 0.8782, 0.7633], ["O", 0.8448, 0.81, 0.5868], ["N", 0.9822, 0.9807, 0.566], ["Si", 0.6605, 0.2381, 0.8714], ["O", 0.1792, 0.405, 0.8667], ["Ga", 0.1391, 0.5936, 0.757], ["Si", 0.5926, 0.5039, 0.6246], ["O", 0.1661, 0.258, 0.9329], ["O", 0.9518, 0.387, 0.9912], ["O", 0.418, 0.1476, 0.7421], ["Si", 0.3159, 0.1397, 0.8541], ["Si", 0.9081, 0.9222, 0.6064], ["O", 0.4305, 0.483, 0.8516], ["O", 0.5922, 0.5982, 0.9893], ["O", 0.0459, 0.8181, 0.8901], ["O", 0.3207, 0.0004, 0.5122], ["O", 0.2383, 0.9424, 0.754], ["Si", 0.7675, 0.9305, 0.9158], ["N", 0.695, 0.0084, 0.951], ["O", 0.0816, 0.5181, 0.7159], ["Si", 0.0236, 0.6824, 0.8935], ["Si", 0.0112, 0.912, 0.9236], ["O", 0.4662, 0.4618, 0.4966], ["O", 0.6459, 0.7981, 0.5846], ["O", 0.4048, 0.8509, 0.458], ["O", 0.6959, 0.8159, 0.9038], ["O", 0.6132, 0.2381, 0.7651], ["O", 0.0005, 0.4988, 0.8217], ["Ga", 0.8944, 0.3132, 0.8727], ["O", 0.5391, 0.9989, 0.5847], ["O", 0.6068, 0.205, 0.9784], ["O", 0.6098, 0.6404, 0.63], ["Ga", 0.8466, 0.7759, 0.53], ["N", 0.9753, 0.7986, 0.4955], ["O", 0.9214, 0.1977, 0.5351], ["O", 0.5753, 0.3289, 0.8514], ["Si", 0.7628, 0.5263, 0.5697], ["O", 0.9098, 0.4523, 0.674], ["O", 0.4412, 0.9552, 0.703], ["N", 0.6924, 0.4292, 0.6531], ["O", 0.0844, 0.8799, 0.9647], ["N", 0.5448, 0.7467, 0.7047], ["Ga", 0.3511, 0.8459, 0.5136], ["O", 0.8823, 0.8891, 0.9408], ["O", 0.3126, 0.1579, 0.5693], ["O", 0.7591, 0.6373, 0.5374], ["Si", 0.562, 0.1851, 0.4957], ["Si", 0.1465, 0.1209, 0.9305], ["O", 0.6, 0.6536, 0.4727], ["O", 0.3141, 0.7898, 0.6959], ["Si", 0.4772, 0.9793, 0.8325], ["Si", 0.199, 0.0557, 0.7801], ["N", 0.2212, 0.7673, 0.4942], ["O", 0.9443, 0.0966, 0.7483], ["N", 0.1076, 0.3481, 0.6558], ["Si", 0.4482, 0.3518, 0.8371], ["N", 0.8126, 0.5971, 0.6136], ["Si", 0.0149, 0.1198, 0.5577], ["O", 0.589, 0.6416, 0.7768], ["O", 0.4143, 0.3888, 0.9809], ["Si", 0.6918, 0.7318, 0.6996], ["Ga", 0.9505, 0.4931, 0.952], ["O", 0.9125, 0.6636, 0.8649], ["Si", 0.8573, 0.9898, 0.7515], ["O", 0.0521, 0.3755, 0.5421]]}, "definitions": "The barrier for holes is the channel's valence edge less the insulator's, and that for electrons is the insulator's conduction edge less the channel's. By our own rule, the glass's valence edge passes over one filled level for every 20 anions, which in oxides usually puts it 0.2 to 0.7 eV under the highest, and with nitrogen can put it further. Its conduction edge passes over up to as many empty levels that are spread over fewer than ten atoms.", "run_times": ["r²SCAN and HSE06 on the channel's crystal in our DFT code (8 atoms): 91 s on 16 vCPUs (AMD EPYC).", "melt, quench and vibrations of the glass with PET-MAD, 6 runs (120 atoms): 1,147 to 1,505 s each on 4 vCPUs (Intel Xeon).", "r²SCAN relaxation of the glass in our DFT code, 6 runs (120 atoms): 167 to 395 s each on 16 vCPUs (AMD EPYC).", "levels of the glass in our DFT code, once with HSE06 and twice with dielectric-dependent PBE0, 6 runs (120 atoms): 233 to 493 s each on 16 vCPUs (AMD EPYC, Intel Xeon).", "melt and quench of the insulator on the channel with PET-MAD, 10 runs (263 atoms): 577 to 1,723 s each on 16 vCPUs (AMD EPYC, Intel Xeon).", "r²SCAN relaxation of the stack in our DFT code, 10 runs (263 atoms): 332 to 849 s each on 16 vCPUs (Intel Xeon)."]}